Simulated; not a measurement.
{"property": "XPS core-level shifts at a defect", "host": "wurtzite AlN", "formula": "AlN", "space_group": "P6_3mc", "defect": "Mg on a site of Al", "symbol": "Mg_Al(-1)", "charge": -1, "series": ["Core-level shifts of the host's atoms around a guest on a site of Al in wurtzite AlN"], "method": "Every value is calculated by DFT, and not measured, in the plane-wave PAW program VASP 6.6.1. The cell has 160 sites, on a lattice from r²SCAN in our DFT code, with one mean-value k-point, a cutoff of 410 eV and the PAW files Al_GW, Mg_GW and N. The start is the lowest state of this charge in an earlier search of many sites, shapes and spins, in r²SCAN and HSE06. Its relaxation is in the meta-GGA r²SCAN, as a closed shell. That state's bonds, charges and core levels are used to choose at most three atoms, within 5.5 Å of the defect. On that structure, r²SCAN, the screened hybrid HSE06 and the GGA PBEsol give each one's binding energy as the difference of two total energies (ΔSCF), without and with a whole core hole. Its electron leaves the cell, the valence electrons relax, and the atoms and the other core electrons are held. The hole has no spin, and there is no spin–orbit coupling. Such an energy holds a constant of the PAW file, so only its shift is given, from a reference in the same supercell. Our own code aligns each cell with the perfect one by its far atoms' core levels, and takes out the potential of a charged defect's images, as Kumagai and Oba's point charges (Phys. Rev. B 89, 195205) in the crystal's calculated static permittivity. Bader charges are from critic2, with the smooth valence density summed in the whole density's basins, so they can differ from all-electron ones. The warm-ups start from neutral atoms' density, which in a charged cell draws a harmless warning from VASP's mixer (BRMIX).", "definitions": "A positive shift is to a higher binding energy. It's that between two peaks of one sample, with one Fermi level, in the limit of few defects. A defect that moves the Fermi level also moves all the peaks together, which isn't counted. A charged defect's own potential is counted, with no screening by free carriers or by a nearby defect of the other sign. The initial-state part is from the Kohn–Sham core level in the ground state, and the screening part is the rest, which is negative where the electrons screen the hole better than at the reference. The final state is the one that an SCF with a closed shell reached, and there are no satellites, widths or intensities. Few atoms lie beside a dilute defect, so a shift doesn't show that its peak could be seen. A small v is a vacancy.", "lab_check": "This method missed its lab check, whose mark was a mean miss of 25%. On 36 shifts of a host's atom with one or two known bonds changed, r²SCAN's mean miss was 0.63 eV, or 56% of the measured shifts' mean size (59% in HSE06 and 52% in PBEsol). Of the 34 that were measured at 0.3 eV or more, it gave 33 the right sign and 1 almost no shift, but it gave the smaller shift of Si–H in silicon the wrong sign. All are lines of O, C, Si, Ge or As, so no metal's line was checked, and none was measured at a lone defect in a bulk crystal. They are of the same bond at a surface, at an interface or in a film, where its strain, screening and charge differ. Our shift was too large in 13 of the 14 where our defect was charged (mostly O–H), and too small in 15 of the 22 where it was neutral. On 6 shifts between two forms of a guest, mostly in heavily doped or implanted samples, r²SCAN's mean miss was 2.55 eV (89%), with every sign right. Most of that miss is from two shifts in SiO₂ between forms of opposite charge, which it made about 2.5 times too large.", "known_error": "In our tests in r²SCAN, a cell about twice as large moved 35 shifts at 16 charged defects by a mean 0.02 eV (1.5% of their mean size) and at most 0.08, and 12 shifts at 6 neutral ones by a mean 0.04 eV (6%) and at most 0.15, at a deep defect in silicon. A cutoff of 600 eV with harder PAW files for the light elements moved 20 shifts by a mean 0.01 eV (0.7%). Like atoms' core levels in the perfect cells differ by up to 0.04 eV, and mostly by under 0.01, so a shift of under 0.1 eV means little. Searching 61 defects again, with three times the random moves, found a lower state at 7 of their 183 stable charges (4%).", "notes": ["Mg's own line isn't given, as this defect is the reference for Mg's other forms in this crystal.", "In our tests on a few gas molecules, the frozen core of this PAW file for Al put two Al 2p shifts a mean 0.15 eV (12%) off all-electron ΔSCF's in PySCF."], "lines": [{"line": "N 1s", "atom": "N2", "which": "the N whose bonds the defect changes most, or one of several such, which is on or near a site of its own, 2.0 Å from the nearest part of the defect", "neighbours_in_r²SCAN": "3 Al at 1.84 to 1.85 Å and 1 Mg at 2.02 Å", "Bader_charge_in_r²SCAN_e": -2.37, "against": "the line of N in the perfect crystal", "shift_eV": {"r²SCAN": -1.19, "HSE06": -1.2, "PBEsol": -1.14}, "agreement_between_methods": "The three methods agree on the sign. They span 0.06 eV, or 5% of their mean size.", "parts_in_r²SCAN_eV": {"initial_state": -1.2, "screening": 0.01}, "alignment_and_images_included_in_r²SCAN_eV": -0.42, "reference_sites_in_r²SCAN": [{"neighbours": "4 Al at 1.89 to 1.90 Å", "Bader_charge_e": -2.4}]}, {"line": "Al 2p", "atom": "Al14", "which": "of the Al at and around the defect, the one with the largest initial-state shift, which is on or near a site of its own, 3.1 Å from the nearest part of the defect", "neighbours_in_r²SCAN": "4 N at 1.84 to 1.91 Å", "Bader_charge_in_r²SCAN_e": 2.4, "against": "the line of Al in the perfect crystal", "shift_eV": {"r²SCAN": -0.63, "HSE06": -0.64, "PBEsol": -0.61}, "agreement_between_methods": "The three methods agree on the sign. They span 0.03 eV, or 5% of their mean size.", "parts_in_r²SCAN_eV": {"initial_state": -0.63, "screening": 0.0}, "alignment_and_images_included_in_r²SCAN_eV": -0.4, "reference_sites_in_r²SCAN": [{"neighbours": "4 N at 1.89 to 1.90 Å", "Bader_charge_e": 2.4}]}], "structure_in_r²SCAN": {"shape": "One Mg lies on a 4-fold site of Al, with 4 N at 2.02 to 2.05 Å.", "largest_force_eV_per_Å": 0.02, "triplet_above_the_closed_shell_at_this_structure_and_k_point_eV": 5.58, "nearest_and_most_shifted_atoms": {"columns": "atom, x, y and z (Å from the defect's middle), Bader charge (e), and initial-state shift (eV; Al 2p and N 1s) from its own site in the perfect crystal, or for one of the defect's own atoms from its reference", "rows": ["Mg1 0.000 0.000 0.000 +1.61 –", "N2 -1.665 -0.963 -0.617 -2.37 -1.20", "N3 1.665 -0.964 -0.617 -2.37 -1.20", "N4 0.000 1.927 -0.616 -2.37 -1.19", "N5 0.000 0.000 2.051 -2.38 -1.08", "N6 0.001 0.000 -3.054 -2.40 -0.41", "Al7 -1.566 -0.905 -2.465 +2.40 -0.60", "Al8 0.000 1.810 -2.465 +2.40 -0.59", "Al9 1.567 -0.906 -2.465 +2.40 -0.60", "Al10 0.000 1.788 2.511 +2.40 -0.58", "Al11 -1.548 -0.895 2.511 +2.40 -0.58", "Al12 1.548 -0.895 2.511 +2.40 -0.58", "Al13 3.111 -0.014 0.006 +2.40 -0.63", "Al14 -3.111 -0.013 0.006 +2.40 -0.63", "Al15 1.546 2.704 0.006 +2.40 -0.62", "Al16 -1.569 -2.691 0.005 +2.40 -0.62", "Al17 1.568 -2.692 0.005 +2.40 -0.62"]}, "primitive_cell_Å": ["3.1071 0.0000 0.0000", "-1.5536 2.6908 0.0000", "0.0000 0.0000 4.9789"], "supercell_matrix": [[-4, 0, 0], [1, -2, 2], [2, 5, 0]], "nearest_image_Å": 12.4}, "run_times": ["r²SCAN relaxation in VASP, with core levels and a triplet's single point (160 atoms): 474 s on 16 vCPUs (AMD EPYC).", "r²SCAN relaxation of the perfect cell in VASP, with core levels (160 atoms): 205 s on 16 vCPUs (AMD EPYC).", "r²SCAN single point in VASP, and its Bader charges in critic2, 2 runs (160 atoms): 245 to 282 s each on 16 vCPUs (AMD EPYC, Intel Xeon).", "r²SCAN single points without a core hole and with each, in VASP, from a semilocal warm-up, 3 runs (160 atoms): 252 to 580 s each on 16 vCPUs (AMD EPYC).", "HSE06 single point without a core hole, in VASP, from a semilocal warm-up, 2 runs (160 atoms): 527 to 627 s each on 16 vCPUs (AMD EPYC, Intel Xeon).", "HSE06 single point with a core hole, in VASP, from a semilocal warm-up, 4 runs (160 atoms): 329 to 458 s each on 16 vCPUs (AMD EPYC, Intel Xeon).", "PBEsol single points without a core hole and with each, in VASP, from a semilocal warm-up, 3 runs (160 atoms): 89 to 307 s each on 16 vCPUs (AMD EPYC, Intel Xeon).", "PBEsol single point without a core hole, in VASP, from a semilocal warm-up (160 atoms): 59 s on 16 vCPUs (Intel Xeon)."]}